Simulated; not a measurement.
{"formula": "Sc2Pt2CuZn", "space_group": "Ibam", "property": "optical response and colour of a metal", "method": {"name": "r²SCAN", "program": "dft", "known_error": "In our tests on 21 metals, its reflectance near 633 nm missed the measured one by 4 percentage points in the median, but by 19 to 28 in copper, TiN and AuAl₂, and in an earlier test by 38 in VN."}, "notes": ["The spectrum is that of independent particles, without local fields or spin–orbit coupling. The free electrons' damping isn't calculated, but taken as 0.1 eV. The transitions between bands are smeared by 0.1 eV, and their lifetimes, which would smooth peaks and dips, are left out.", "A reflectance is a flat surface's at normal incidence, and the colour is that of its mirror reflection in daylight. They and ε are means over polarisations. The film is free-standing and has that mean ε, and the sunlight is AM1.5G. The sphere is far smaller than the wavelength, and a value for a range is a mean over photon energy.", "The lowest plasmon is taken as the first energy at which ε₁ rises through zero with an ε₂ under 2, or under 5 if that zero is sharp. The strongest peak of energy loss can lie far higher. Over 8 eV ε₁ often grazes zero, so the plasmon can be many eV wide, and another zero could have counted. Its energy hasn't been tested against measurement."], "structure": {"cell": {"a": 5.395, "b": 13.92, "c": 5.427}, "sites": [["Sc", "8j", 0.2435, 0.1751, 0], ["Pt", "8j", 0.2461, 0.371, 0], ["Cu", "4a", 0, 0, 0.25], ["Zn", "4b", 0.5, 0, 0.25]], "relaxed_in": "r²SCAN", "starting_structure": "a calculated one from the Alexandria database"}, "values": {"unscreened_plasma_energy_of_free_electrons_eV": 4.28, "least_unscreened_plasma_energy_over_polarisations_eV": 3.62, "polarisation_of_plasmon_and_onset": "along c", "lowest_plasmon_eV": 12.03, "interband_onset_eV": null, "reflectance_percent": {"450 nm": 52, "550 nm": 56, "633 nm": 56, "650 nm": 56}, "permittivity_at_633_nm": {"ε1": -2.8, "ε2": 21}, "interband_ε2": {"0.5 eV": 47, "0.75 eV": 43, "1 eV": 40, "1.25 eV": 29, "1.5 eV": 22, "2 eV": 20, "3 eV": 13, "5 eV": 8.6}, "plasmonic_quality_−ε1/ε2_at_633_nm": 0.13, "colour_CIELAB": {"L*": 79, "a*": -1, "b*": 4, "C*": 4}, "sunlight_absorbed_by_an_opaque_piece_percent": 39, "daylight_through_a_10_nm_film_percent": 24, "width_of_hyperbolic_range_eV": 0.0, "absorption_of_a_small_sphere_in_water_um2_per_um3": {"400 to 700 nm": 16, "700 to 1350 nm": 5.5}, "mean_interband_ε2_from_800_to_2500_nm": 36}, "ground_state": {"method": "r²SCAN", "program": "dft", "energy_above_hull_meV_per_atom": 56, "magnetic_order": "none"}, "notes_on_the_results": {"notes": ["The free electrons' plasma energy is 4.28 eV (4.5 along a, 3.6 along b and 4.7 along c). The plasmon is given for light polarised along c, where the crystal conducts best. With the transitions between bands, the lowest plasmon lies at 12.03 eV, where that polarisation's ε₁ rises through zero and ε₂, with the free electrons' part, is 1.4.", "For light polarised along c, the ε₂ of the transitions between bands is already over 1 at 0.3 eV, the lowest energy that is looked at, so no onset is given. A clear window, in which it stays under 1 just above the plasmon, is looked for only where the plasmon lies under 5 eV.", "At 633 nm, by axis, ε is −5.0 + 24i along a, 1.0 + 15i along b and −4.3 + 24i along c. Depending on the polarisation, it reflects 61% along a, 48% along b and 60% along c, a contrast of 13 points.", "The absorption of a small sphere of it in water has no strong, clear peak between 0.5 and 5 eV, but rises to 61 μm² per μm³ by 5 eV. The sphere's plasmon needs ε₁ near −3.5 and a small ε₂.", "From 1.87 eV to 2.83 eV, ε₁ is negative for one polarisation and positive for another, and that is the widest of several such stretches. But to count as hyperbolic it has to be larger in size than ε₂ in both, and no such range is 0.05 eV wide. Within that stretch it comes nearest at 2.24 eV, where ε is −6.8 + 19i along a, 2.5 + 16i along b and −7.2 + 19i along c."]}, "run_times": {"this_property": ["r²SCAN single point with independent-particle optics (12 atoms, 288 k-points, 144-point k-mesh for the optics, 192 bands, k·p interpolation between the k-points): 2.7 min on 4 vCPUs (AMD EPYC)."]}}